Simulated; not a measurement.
{"title": "A matched pair for the selective deposition of HfO₂: Hf(OtBu)₄, with no inhibitor, on Cu(111) and on Si₂N₂O", "precursor": "Hf(OtBu)₄ [tetrakis(tert-butoxo)hafnium]", "series": ["Selective deposition: each precursor, with no inhibitor, on two surfaces. The first is bare Cu(111), and the second is amorphous Si₂N₂O with 1.7 NH₂, 3.4 OH and 3.4 NH per nm²", "Selective deposition: Hf(OtBu)₄ [tetrakis(tert-butoxo)hafnium], with no inhibitor, on two surfaces. The first is bare Cu(111), and the second is each member in turn"], "method": "Plane-wave PAW DFT, on periodic slabs. Learned potentials quenched any glass and proposed the poses and paths, and r²SCAN+rVV10 refined the lowest, so it gives the structures, bond lengths and charges. The other functionals' energies are single points on those structures, with hybrids only where the slab has a gap. A lower pose or path may exist, and only a few sorts of first reaction were searched.", "known_errors": "Such calculations failed our test of whether they predict a measured selectivity. A kinetic rule, which we fixed beforehand, turned their energies into a call of growth on one surface, on the other, or with no selectivity. It was right for 22 of 50 published cases (44%), where always saying “no selectivity” is right for 25. Of the 25 selective cases it got 6 and had 3 backwards, and it called 9 of the other 25 selective. Where all the functionals agreed it was right for 19 of 38. On 24 further cases it got 11, as does that same guess. This tests the slabs, the energies and that rule together, and says nothing of any one energy's accuracy. The simpler comparisons of rates that are given here weren't tested themselves, and neither they nor the methods' agreement should be read as a forecast of whether or where a film grows. Each surface is one small, ideal patch, which is taken to stay as it is. A rate is that of the most reactive site that was found, however scarce, so a face with few such sites can seem as reactive as one with many. Steps, grain boundaries, dirt, later reactions, the precursor's decomposition in the gas and the growth of nuclei are left out, so a ratio of first steps' rates isn't a film's selectivity. This method's transition states missed our check against measurements: r²SCAN+rVV10 put 18 of 19, mostly of small molecules on silicon and metals, lower against the gas than experiments do, and was off by 0.38 eV on average (76% of their mean size, or 3.7 decades in a rate at 250 °C), and rev-vdW-DF2 by 0.30 eV (59%). A second check judged r²SCAN+rVV10's mean errors by pass marks that we fixed beforehand. Its measurements are mostly of small molecules, and its desorptions mostly of weakly bound ones, near 200 K. The 55 free-energy barriers to desorption from metals were 22% off, mostly too high, which passes, but is no better than guessing one value for all (rev-vdW-DF2 was 30% off, mostly too low, and misses). Without Au and Ag r²SCAN+rVV10's error is 32%, which would miss. The 31 on bare oxides and graphite were 18% off, which passes (rev-vdW-DF2 was 29% off, and misses). The 20 prefactors of desorption were 1.5 decades off, mostly too high, which only just passes, but is no better than guessing one value for all. The 16 free-energy barriers to a first reaction on metals were 26% off, mostly too low, which misses (rev-vdW-DF2 was 26% off, mostly too low, and misses). The 14 free-energy barriers to a layer's decomposition on metals were 51% off, mostly too high, which misses, and is no better than guessing one value for all (rev-vdW-DF2 was 50% off, and misses). The worst was four times too high, in a perfect layer that left its fragments no free site, and 3 more layers gave no value. The 10 chances that a precursor reacts at a collision were 4.2 decades off, too high in 8, which misses, and is no better than guessing one value for all (rev-vdW-DF2 was 4.0 decades off, too high in 8, and misses). About half of those references are our estimates from the dose that saturates a face, whereas the calculation is for its best site. The 12 chances that H₂ or CH₄ reacts at a collision with a metal were 1.6 decades off, too high in 12, which passes (rev-vdW-DF2 was 1.0 decades off, too high in 10, and passes). The 43 full layers' densities were 27% off, which misses. On metals the outcome was right for 42 of 43 molecules that react on heating, and 18 of 27 that leave whole, which misses. Another 5 of its slowest cases hadn't ended. No rate was checked for a precursor of Mo, Ru or Hf, on a native oxide, or for any precursor on a layer. The Si₂N₂O slab isn't in its lowest form. The values here count from the slab as it was prepared, unless they say otherwise.", "definitions": "Energies are electronic ones, in eV, with no zero-point term. A binding energy, a top and a reaction energy count from the surface and the molecule apart, and are negative where they lie lower. A reaction's top is its highest saddle, or what stands in for one, and its products may lie higher still. Its barrier is that top above the whole molecule's bound state, as it's given. No barrier was searched between that state and the gas or a path's start, so the desorption barrier is taken as the binding's size. A reaction's values are those of the site where its path was followed, and its product may lie lower at another. A table of the fastest reaction's rates takes each method's own fastest at each temperature. A star marks what is bound to the surface, and ·H a molecule or ligand that has taken up a hydrogen.", "rates": {"about": "Rates are by transition-state theory, from each named method's energies on r²SCAN+rVV10's structures, with a value for each temperature. The spread is the range of the methods' logarithms. rev-vdW-DF2 and optB88-vdW are close kin, so their agreement shows little. Gases are ideal, with their translation, rigid rotation, symmetry number and spin. Calculated vibrations are r²SCAN+rVV10's harmonic ones, of the whole molecule and of the surface's light atoms that it engages. A small imaginary one counts as real, and any under 50 cm⁻¹ is raised to that. Estimated vibrations come from a rule of ours, which turns a gas's rigid motions into soft vibrations and is fitted to calculated ones, so their prefactors are only typical ones. On 919 calculated states, most of them outside that fit, it misses the free energy's thermal part by 12% on average (about 13-fold in a rate at 280 °C), and by far more with bulky ligands, so it's shifted to match a like calculated state where there is one. Every site is taken to cover 0.2 nm², to match the calculated one, to ignore its neighbours and to trap each molecule that strikes it while it's empty. Desorption follows from that by detailed balance. “At once” marks a constant over kT/h, about 10¹³ s⁻¹, where this theory fails and no spread is given. A reaction's rate is how fast an unreacted site is converted for good, if that were its only reaction. A product can fall back until its by-product leaves, or until a further step uses it up, which is assumed to take a second. Only the time that a site spends unreacted is counted, so a rate can exceed that step's. An H atom that splits off an arriving molecule on a metal is assumed not to return. The rate includes the wait for a molecule, so it can't exceed the collisions, and methods that all reach that limit may still differ on the barrier. Tunnelling, other conformers and a weakly bound molecule's free gliding are left out, so the spread isn't the whole error. These are single steps on an ideal face, and not rates of growth.", "celsius": [150, 250, 350], "pressures_Pa": {"precursor": 10}}, "surfaces": {"Cu(111)": {"is": "bare Cu(111)", "work_function_eV": {"r²SCAN+rVV10": 4.94}}, "Si₂N₂O": {"is": "amorphous Si₂N₂O with 1.7 NH₂, 3.4 OH and 3.4 NH per nm²", "note": "This is one patch of 1.2 nm² of one glass, whose sites differ from each other and from other patches'. Its top has tetrahedra that share an edge, which may be unusually reactive.", "slab's_band_edges_from_the_vacuum_eV": {"r²SCAN+rVV10": {"highest_filled": -5.58, "lowest_empty": -1.13}, "HSE06-D3(BJ)": {"highest_filled": -6.24, "lowest_empty": -1.03}}}}, "precursor_on_the_clean_surfaces": {"Cu(111)": {"cell": "1.48 nm², 108 atoms before the gas, 3×3 k-points and 540 eV", "whole_molecule": {"held_by": "4 bonds between its Hf and the face's Cu and 2 bonds between its O and the face's Cu", "shortest_distances_Å": {"its Hf to the face's Cu": 2.94, "its O to the face's Cu": 2.05}, "its_most_stretched_bond": "Hf–O, by 10%", "bader_charge_of_the_bound_molecule_e": -0.1, "binding_energy_eV": {"r²SCAN+rVV10": -1.62, "rev-vdW-DF2": -0.87, "optB88-vdW": -1.29, "spread": "0.75 eV (46%)"}, "vibrations": "calculated", "desorption": {"log10_prefactor_per_second_at_250_C": 22.0, "log10_rate_constant_per_second": {"r²SCAN+rVV10": [2.8, 6.5, 8.9], "rev-vdW-DF2": [11.7, "at once", "at once"], "optB88-vdW": [6.7, 9.7, 11.6], "spread": [8.9, null, null]}}}, "fastest_reaction_by_r²SCAN+rVV10_at_250_C": {"equation": "Hf(OtBu)₄ → Hf(OtBu)₃* + OtBu*", "doubts": ["Some of these results are doubtful; see the notes after them."], "sort": "scission of its Hf–OtBu bond", "lengths_at_its_top_Å": {"Hf–O, parting": 3.09}, "bader_charge_of_the_gas's_atoms_at_its_end_e": -0.12, "barrier_eV": {"r²SCAN+rVV10": 0.59, "rev-vdW-DF2": 0.52, "optB88-vdW": 0.53, "spread": "0.07 eV (12%)"}, "top_eV": {"r²SCAN+rVV10": -1.03, "rev-vdW-DF2": -0.35, "optB88-vdW": -0.76, "spread": "0.68 eV (66%)"}, "reaction_energy_eV": {"r²SCAN+rVV10": -1.97, "rev-vdW-DF2": -1.26, "optB88-vdW": -1.66, "spread": "0.71 eV (36%)"}, "vibrations": "calculated", "log10_prefactor_per_second_at_250_C": 13.8, "notes_on_the_results": {"doubts": ["By r²SCAN+rVV10 at 250 °C its product mostly falls back, so its rate rests on the assumed further step, and would be higher if that is quicker, as when its parts move apart on the metal or one of them desorbs.", "On its path the molecule comes near its periodic image, so the values include that contact.", "Its reaction energy is that of a lower form of the product, to which no way was calculated."]}}, "log10_rate_of_the_fastest_reaction_per_site_per_second": {"r²SCAN+rVV10": [4.1, 3.0, 0.1], "rev-vdW-DF2": [-1.0, -3.8, -5.7], "optB88-vdW": [3.6, 0.0, -2.5], "spread": [5.1, 6.8, 5.8]}, "other_reactions": [{"equation": "Hf(OtBu)₄ → C₁₆H₃₅HfO₄* + H*, by C–H scission", "doubts": ["Some of these results are doubtful; see the notes after them."], "r²SCAN+rVV10": {"top_eV": -0.35, "reaction_energy_eV": -1.03}, "notes_on_the_results": {"doubts": ["Its reaction energy is that of a lower form of the product, to which no way was calculated."]}}]}, "Si₂N₂O": {"cell": "1.18 nm², 115 atoms before the gas, 1×1 k-points and 540 eV", "doubts": ["Some of these results are doubtful; see the notes after them."], "whole_molecule": {"held_by": "1 bond between its Hf and the face's O and 2 hydrogen bonds between its O and the face's H", "shortest_distances_Å": {"its Hf to the face's O": 2.43, "its O to the face's H": 2.0}, "its_most_stretched_bond": "Hf–O, by 5%", "bader_charge_of_the_bound_molecule_e": 0.01, "binding_energy_eV": {"r²SCAN+rVV10": -1.33, "rev-vdW-DF2": -1.03, "optB88-vdW": -1.61, "HSE06-D3(BJ)": -1.33, "ωB97M-V": -1.5, "spread": "0.58 eV (44%)"}, "vibrations": "calculated", "desorption": {"log10_prefactor_per_second_at_250_C": 22.6, "log10_rate_constant_per_second": {"r²SCAN+rVV10": [7.9, 10.7, 12.6], "rev-vdW-DF2": [11.4, "at once", "at once"], "optB88-vdW": [4.5, 8.0, 10.3], "HSE06-D3(BJ)": [7.9, 10.7, 12.6], "ωB97M-V": [5.9, 9.1, 11.3], "spread": [6.9, null, null]}}}, "fastest_reaction_by_r²SCAN+rVV10_at_250_C": {"equation": "O–H* + Hf(OtBu)₄ → O–Hf(OtBu)₃* + tBuOH", "doubts": ["Some of these results are doubtful; see the notes after them."], "sort": "exchange of its OtBu with the face's O–H", "lengths_at_its_top_Å": {"O–H, parting": 1.2, "H–O, forming": 1.22, "Hf–O, forming": 2.32}, "barrier_eV": {"r²SCAN+rVV10": 0.34, "rev-vdW-DF2": 0.32, "optB88-vdW": 0.33, "HSE06-D3(BJ)": 0.34, "ωB97M-V": 0.41, "spread": "0.09 eV (26%)"}, "top_eV": {"r²SCAN+rVV10": -0.99, "rev-vdW-DF2": -0.72, "optB88-vdW": -1.28, "HSE06-D3(BJ)": -1.0, "ωB97M-V": -1.09, "spread": "0.56 eV (57%)"}, "reaction_energy_with_the_by_product_in_the_gas_eV": {"r²SCAN+rVV10": -0.97, "rev-vdW-DF2": -0.81, "optB88-vdW": -1.19, "HSE06-D3(BJ)": -1.12, "ωB97M-V": -1.08, "spread": "0.38 eV (39%)"}, "the_same_with_the_product_settled_to_a_lower_form_which_the_rates_do_not_use_eV": {"r²SCAN+rVV10": -1.1, "rev-vdW-DF2": -0.9, "optB88-vdW": -1.27, "HSE06-D3(BJ)": -1.22, "ωB97M-V": -1.25, "spread": "0.37 eV (34%)"}, "desorption_barrier_of_the_by_product_eV": {"r²SCAN+rVV10": 0.29, "rev-vdW-DF2": 0.13, "optB88-vdW": 0.35, "HSE06-D3(BJ)": 0.14, "ωB97M-V": 0.39, "spread": "0.26 eV (90%)"}, "vibrations": "calculated", "log10_prefactor_per_second_at_250_C": 12.7, "notes_on_the_results": {"doubts": ["On its path the molecule comes near its periodic image, so the values include that contact."]}}, "log10_rate_of_the_fastest_reaction_per_site_per_second": {"r²SCAN+rVV10": [4.1, 3.3, 1.9], "rev-vdW-DF2": [2.4, 0.8, -0.3], "optB88-vdW": [4.1, 4.0, 3.8], "HSE06-D3(BJ)": [4.1, 3.4, 1.9], "ωB97M-V": [4.1, 3.9, 2.7], "spread": [1.7, 3.2, 4.1]}, "other_reactions": [{"equation": "N–H* + Hf(OtBu)₄ → N–Hf(OtBu)₃* + tBuOH", "doubts": ["Some of these results are doubtful; see the notes after them."], "r²SCAN+rVV10": {"top_eV": -0.66, "reaction_energy_with_the_by_product_in_the_gas_eV": -0.11, "the_same_with_the_product_settled_to_a_lower_form_which_the_rates_do_not_use_eV": -0.34}, "notes_on_the_results": {"doubts": ["On its path the molecule comes near its periodic image, so the values include that contact."]}}], "notes_on_the_results": {"doubts": ["The bound molecule comes within 2.1 Å of its periodic image, so its energy includes that contact.", "The search for poses also met a reacted state at about -1.5 eV in r²SCAN+rVV10, below the bound molecule and every product on the surface that is given. No path to it is given, so the molecule may be held more firmly than these values and rates suggest."]}}}, "comparison": {"about": "These are calculated steps on ideal slabs, and no forecast of whether or where a film grows, even where the methods agree. A rule that we built on such steps called 22 of 50 published cases of selective deposition rightly (44%), where always saying “no selectivity” gets 25. What follows comes from the same states as the rates above. The precursor's uptake is how often an empty site gains it for at least a second. Where the bound molecule stays that long, every collision is assumed to count, less any that a calculated saddle before that state turns back. Otherwise it's the collisions times the chance of its likeliest reaction that leaves its central atom there. It has a range where a product can fall back or carry that atom off, or where the whole molecule, if it ignored its neighbours, would fill most sites but leaves within a second, as the further step that uses that state up takes a second or no time. Where r²SCAN+rVV10 has a by-product leave within that second, its calculated exit is the further step, and gives no range.", "log10_of_the_precursor's_uptake_on_Cu(111)_over_that_on_Si₂N₂O": {"r²SCAN+rVV10": [0.0, -0.3, "-1.8 to 1.9"], "rev-vdW-DF2": [-3.4, "-4.6 to -1.7", "-5.4 to -1.1"], "optB88-vdW": [-0.5, "-4.0 to -1.0", "-6.3 to -1.9"], "spread": [3.4, 4.3, 4.5]}, "at_250_C": "By r²SCAN+rVV10, on Cu(111) the precursor is taken up by reacting (Hf(OtBu)₄ → Hf(OtBu)₃* + OtBu*), at about 10^3 s⁻¹. On Si₂N₂O the precursor is taken up by reacting (O–H* + Hf(OtBu)₄ → O–Hf(OtBu)₃* + tBuOH), at about 10^3 s⁻¹. Its calculated uptake is within tenfold on the two by r²SCAN+rVV10, but at least tenfold faster on Si₂N₂O by rev-vdW-DF2 and optB88-vdW. It's over 1 s⁻¹ on both by r²SCAN+rVV10 and optB88-vdW."}, "run_times": {"about": "Measured hours of all the calculations that this pair draws on, most of which other records share. A card is a GPU.", "programs": ["dft", "dft", "PET-MAD-S 1.6.0", "dft-python", "simple-dftd3 1.7"], "r²SCAN+rVV10": {"core_hours": 2554.14}, "rev-vdW-DF2": {"core_hours": 102.97}, "optB88-vdW": {"core_hours": 132.7}, "HSE06-D3(BJ)": {"core_hours": 18.9}, "ωB97M-V": {"core_hours": 94.99, "card_hours": 0.01}, "searches, and other runs": {"core_hours": 312.05, "card_hours": 0.09}}}